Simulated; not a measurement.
{"formula": "TiNi9Si2", "space_group": "P4/mmm", "property": "orbital make-up of the electronic states", "method": {"name": "r²SCAN, with Löwdin's projections of the states", "program": "our DFT code", "known_error": "In our tests on 61 crystals, our DFT code and VASP agreed within 0.05 eV on a centre and 1 point on a share nine times in ten, but another choice of orbitals often changes a share by 10 to 60% of itself, and typically moves a centre by 0.1 eV, or by 0.3 for an early metal's d and 0.7 for a metal's p."}, "notes": ["Our DFT code projects the states on free atoms' orbitals, made orthogonal by Löwdin's method, and our own script averages over energy, so counts and shares are approximate.", "A shell's centre is the mean energy of the middle 80% of its filled states, over all its element's atoms, and its marks are the means around their 10% and 90% points. Its count includes its share of the bonds, so a formally empty shell has one too.", "Energies are from the Fermi level, and states are counted down to −12 eV, or −17 for Ti 3d and Si 3p. A shell may have gaps between its marks, so its centre is a mean and needn't be a level. Weight in a distant band can pull a mark far out, and the centre too.", "Densities of states are of both spins, and are converged to about 5%, except beside narrow peaks and in dips. Those at the Fermi level are averaged over about 0.1 eV, so beside a steep edge they take in its tail.", "The rest of the states lies in shells that aren't named, such as most elements' outer s, or in no orbital, as between the atoms. Most metals' empty p shells aren't projected on, so their neighbours' counts and shares take in part of that weight."], "values": {"filled_shells": {"Ti 3d": {"electrons_per_atom": 3.0, "centre_eV": -2.85, "lower_mark_eV": -4.7, "upper_mark_eV": -1.0}, "Ni 3d": {"electrons_per_atom": 8.9, "centre_eV": -2.17, "lower_mark_eV": -4.1, "upper_mark_eV": -0.7}, "Si 3p": {"electrons_per_atom": 3.0, "centre_eV": -5.11, "lower_mark_eV": -7.5, "upper_mark_eV": -2.2}}, "states_at_the_fermi_level_per_eV_per_atom": 0.4, "mean_states_per_eV_per_atom_in_ranges_from_the_fermi_level": {"−1.5 to 0 eV": 1.7, "−0.3 to 0 eV": 0.95, "0 to 0.3 eV": 0.2, "0 to 1.5 eV": 0.54}, "shares_at_the_fermi_level_percent": {"Ni 3d": 88, "Si 3p": 5, "Ti 3d": 2, "the rest": 5}, "states_at_the_fermi_level_per_eV_per_atom_of_its_element": {"Ti 3d": 0.088, "Ni 3d": 0.47, "Si 3p": 0.12}}, "structure": {"cell": {"a": 3.511, "c": 10.436}, "sites": [["Ti", "1a", 0, 0, 0], ["Ni", "1c", 0.5, 0.5, 0], ["Ni", "2e", 0, 0.5, 0.5], ["Ni", "2h", 0.5, 0.5, 0.3376], ["Ni", "4i", 0, 0.5, 0.1739], ["Si", "2g", 0, 0, 0.336]], "relaxed_in": "r²SCAN", "starting_structure": "a calculated one from the Alexandria database"}, "ground_state": {"method": "r²SCAN", "program": "our DFT code", "energy_above_hull_meV_per_atom": 6, "magnetic_order": "none"}, "notes_on_the_results": {"notes": ["Within 1.5 eV of the Fermi level the density of states, per eV and atom and averaged over about 0.1 eV, is highest (3.06) at −1.30 eV. It stays above half of that from −1.93 to −0.73 eV, which reaches beyond those 1.5 eV. Within 1.5 eV of the Fermi level it is lowest (0.18) at +0.20 eV."]}, "run_times": {"this_property": ["Our DFT code, r²SCAN single point with density of states (12 atoms, 400 k-points, 2,527-point k-mesh for the density of states): 26 s on 16 vCPUs (AMD EPYC)."]}}